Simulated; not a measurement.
{"step": "(CH3)3CNH2* → (CH3)3CNH* + H*", "face": "HfN(100)", "about": "Part of a network of reactions for the thermal atomic layer deposition of HfN on itself. The slab was cut from the crystal at rev-vdW-DF2's lattice (a = 4.529 Å), and is 6.9 Å thick, with its lowest 50% of atoms held and Hf and N outermost. In rev-vdW-DF2 it had the lowest surface energy of 6 endings with the film's own formula, of 6 low-index faces that aren't polar, each in its smallest cell. In rev-vdW-DF2's tests of this slab with Cl, CO and an adatom, a finer k-mesh than the energies' moved an energy of adsorption by up to 0.02 eV (1.1%), a wider cell (where the site was the same) by 0.01 eV (0.6%), and more held layers by 0.07 eV (3.0%), where the percentages are of those energies' mean size. Its low work function can bring the program's warning of density in the vacuum, but 7.5 Å more vacuum moved the energies of NH₃, NH₂ and Br by at most 0.001 eV (0.1% of their binding). Vibrations are taken on a rigid slab, so by the reduced mass the stretch of a bond to one of its N, other than H's, can be a quarter or more too low.", "method": "Plane-wave PAW DFT in our DFT code. rev-vdW-DF2 made the structures and vibrations, from starts that learned potentials proposed, and r²SCAN+rVV10, optB88-vdW and RPBE are single points on those structures. optB88-vdW is close kin to rev-vdW-DF2, so their agreement shows little, and RPBE has no dispersion, so it binds large fragments too weakly. A star marks what is adsorbed. Each fragment is alone in its cell on a clean face, where a film that grows is crowded and rough. Energies are electronic, with no zero-point energy unless they say so. The slab is Hf40N40, with its lowest 40 atoms held, in a cell of 1.03 nm² by 25 Å, with a dipole correction. Its k-mesh is 2×2 shifted for structures and 3×3 for energies, which are extrapolated from a Gaussian smearing of 0.2 eV. Each energy had a search for lower electronic states. rev-vdW-DF2's also tested for a magnet, and the other methods have spin only where it found one. Wavenumbers are with the slab held still, so by the reduced mass the stretch of a bond to one of its atoms is too low, by up to about half where that atom is much the lighter. Reactants and products are each at their lowest found, and apart, from runs that aren't among those timed here. Free molecules and solids were relaxed in rev-vdW-DF2 too, in cells and meshes of their own, and each method has one cutoff for them and the slab. Atoms count as bonded within 1.22 times the sum of their covalent radii plus 0.1 Å, and hollows of different stacking aren't told apart.", "search": "The learned potential PET-MAD began 18 scans and 40 guesses with the bonds half made, and refined the lowest, which it also tried at 24 other places. Another learned potential climbed from 32 copies of the lowest tops. DFT tried 2 of the lowest paths, and a lower one may exist. Moves between sites and conformers are taken to be faster than the step. One calculator jumped between all these structures, which is the likely cause of any warning on its trajectory's energy.", "known_errors": ["Against 15 barriers of small molecules on Ru, Rh, Ir and NiAl, derived from measurements (three are those of functionals that match molecular beams, one of them RPBE), the mean absolute error was 0.41 eV (46% of the mean size) in rev-vdW-DF2, 0.50 (55%) in r²SCAN+rVV10, 0.35 (39%) in optB88-vdW and 0.16 (18%) in RPBE. On average rev-vdW-DF2 put the 7 from the gas 0.56 eV (77%) too low, the 5 splittings on the surface 0.29 eV (31%) too low and the 3 recombinations 0.28 eV (22%) too high. In rev-vdW-DF2, 29 differences between them of over 0.2 eV (0.87 on average) were 58% off, and 86% had the right sign. So rev-vdW-DF2 missed our pass mark (0.2 eV and 25%, with differences under 50% off and 85% right in sign). RPBE met it. Trends between faces are barely tested. No measured case had a halogen, a precursor or a large ligand, or was on Mo or a silicide.", "A random 162 steps were searched again on PET-MAD alone, about three times as hard and from another seed. In rev-vdW-DF2 its top was over 0.1 eV lower (about 14% of a typical barrier) in 24, and that much higher in 11. Only 10 of the lower ones were converged saddles that lead to the products, and those were at most 0.5 eV lower.", "As a test of the program alone, VASP made r²SCAN+rVV10 single points on the same structures for 1099 steps of smaller fragments without spin. Its barriers differed from our DFT code's by a mean 0.004 eV (0.6% of their mean size), and by at most 0.03."], "outcome": "The top is a saddle that was converged on DFT's forces, with a negative curvature along its mode. DFT relaxations from its two sides gave the structures before and after it. Those could stop at 0.05 eV/Å, so either may be a shelf and no true minimum.", "top_above_the_reactants_eV": {"rev-vdW-DF2": 0.98, "r²SCAN+rVV10": 0.95, "optB88-vdW": 1.03, "RPBE": 1.08, "range": "0.13 eV, 13% of their mean size (0.08 eV without RPBE)"}, "top_above_the_free_molecule_eV": {"rev-vdW-DF2": -0.29, "r²SCAN+rVV10": -0.5, "optB88-vdW": -0.37, "RPBE": 0.79, "range": "1.29 eV, 265% of their mean size (0.21 eV without RPBE)", "signs": "differ, but only by RPBE's"}, "reaction_energy_eV": {"rev-vdW-DF2": -0.41, "r²SCAN+rVV10": -0.73, "optB88-vdW": -0.58, "RPBE": -0.6, "range": "0.32 eV, 55% of their mean size (0.32 eV without RPBE)", "signs": "agree"}, "rates": {"about": "By transition-state theory, at kT/h over the highest in free energy of the top and the two sides, with no tunnelling, diffusion or count of equivalent paths. Where two fragments meet, a constant is per site, and is to be multiplied by both coverages. The adsorbate's atoms vibrate harmonically on a rigid slab, with imaginary modes and those under 50 cm⁻¹ raised to that, which understates the entropy of what is loosely bound.", "°C": [200, 300, 400], "forward": {"rev-vdW-DF2_zero_point_change_to_the_top_eV": -0.18, "rev-vdW-DF2_prefactor_over_the_top_at_300_°C_per_s": "1.8e+12", "log10_rate_constant_per_s": {"rev-vdW-DF2": [3.6, 5.2, 6.3], "r²SCAN+rVV10": [4.0, 5.4, 6.5], "optB88-vdW": [3.1, 4.8, 5.9], "RPBE": [2.6, 4.3, 5.5], "range": [1.4, 1.1, 1.0], "range_without_RPBE": [0.9, 0.6, 0.6]}}, "backward": {"rev-vdW-DF2_zero_point_change_to_the_top_eV": 0.03, "rev-vdW-DF2_prefactor_over_the_top_at_300_°C_per_s": "2.3e+12", "log10_rate_constant_per_s": {"rev-vdW-DF2": [-2.9, -0.2, 1.6], "r²SCAN+rVV10": [-5.9, -2.7, -0.5], "optB88-vdW": [-5.2, -2.1, 0.0], "RPBE": [-5.9, -2.7, -0.5], "range": [3.0, 2.5, 2.1], "range_without_RPBE": [3.0, 2.5, 2.1]}}, "from_the_gas": {"about": "Of an ideal gas that is trapped at every collision, and then either leaves or takes this step, on 15 sites a nm².", "collisions_per_site_and_s_at_10_Pa": [9400.0, 8600.0, 7900.0], "log10_chance_per_collision": {"rev-vdW-DF2": [-0.7, -1.2, -1.6], "r²SCAN+rVV10": [0.0, -0.1, -0.3], "optB88-vdW": [-0.2, -0.6, -1.1], "RPBE": [-12.1, -10.7, -9.7], "range": [12.1, 10.6, 9.4], "range_without_RPBE": [0.7, 1.1, 1.3]}}}, "in_rev-vdW-DF2": {"apart": {"(CH3)3CNH2*": "N to 1 Hf", "(CH3)3CNH*": "N to 1 Hf", "H*": "H to 1 Hf"}, "along_the_path": {"before": {"eV_against_the_top_on_the_structures_mesh": -0.97, "parting_N14–H16_Å": 1.03, "bonded": "N to 1 Hf"}, "top": {"eV_against_the_top_on_the_structures_mesh": 0.0, "parting_N14–H16_Å": 1.47, "bonded": "N to 1 Hf; H to 1 Hf and 1 N"}, "after": {"eV_against_the_top_on_the_structures_mesh": -0.1, "parting_N14–H16_Å": 1.99, "bonded": "N to 1 Hf; H to 1 Hf and 1 N"}}, "at_the_top": {"bonds_to_the_slab_Å": {"N14–Hf(s)": [2.25], "H16–N(s)": [1.22], "H16–Hf(s)": [2.23]}, "own_bonds_Å": {"C1–C5": 1.54, "C5–C6": 1.54, "C5–C10": 1.54, "C5–N14": 1.48}, "bader_charge_e": -0.22, "bader_charges_e": {"C1": 0.02, "C5": 0.38, "C6": 0.02, "C10": -0.02, "N14": -1.2}, "work_function_eV": {"clean": 2.87, "with_it": 2.65}, "d_band_centre_of_the_bonded_atoms_when_clean_eV": 1.44, "largest_move_of_a_slab_atom_Å": 0.16, "wavenumbers_cm-1": "999i 49 52 77 147 199 237 245 288 318 363 373 441 486 534 562 747 884 886 925 931 987 1013 1118 1181 1195 1217 1298 1325 1336 1363 1388 1417 1421 1439 1442 1449 1483 2850 2915 2929 2937 2977 2992 2993 2999 3004 3346", "structure_Å": "C1 0.00 0.00 3.64; H2 -0.69 -0.13 2.79; H3 -0.57 0.38 4.50; H4 0.41 -0.99 3.90; C5 1.13 0.96 3.24; C6 2.09 1.15 4.42; H7 1.57 1.55 5.30; H8 2.91 1.83 4.15; H9 2.54 0.18 4.71; C10 0.53 2.32 2.87; H11 1.31 3.03 2.53; H12 -0.26 2.19 2.10; H13 0.03 2.79 3.74; N14 1.88 0.42 2.08; H15 2.63 -0.19 2.42; H16 2.34 1.42 1.12; Hf(s) 1.35 -0.22 -0.02; N(s) 2.46 1.95 0.02"}}, "notes": ["No barrier was sought between the gas and its adsorbed state."], "run_times": ["a search for a fragment's poses with the learned potential PET-MAD (96 atoms): 793 s on 16 vCPUs (Intel Xeon).", "a search for a step's saddles with the learned potential PET-MAD (96 atoms): 736 s on 16 vCPUs (AMD EPYC).", "rev-vdW-DF2 search for a saddle and its ends in our DFT code, with the learned potential PET-MAD choosing the steps (96 atoms): 1,158 s on 16 vCPUs (AMD EPYC).", "rev-vdW-DF2 relaxation of a slab in our DFT code (80 atoms): 41 s on 16 vCPUs (AMD EPYC).", "rev-vdW-DF2 single point on a slab in our DFT code, with a search for lower electronic states, 3 runs (80 to 96 atoms): 50 to 641 s each on 16 vCPUs (AMD EPYC, Intel Xeon).", "r²SCAN+rVV10 single point on a slab in our DFT code, with a search for lower electronic states, 2 runs (80 to 96 atoms): 185 to 313 s each on 16 vCPUs (AMD EPYC, Intel Xeon).", "optB88-vdW single point on a slab in our DFT code, with a search for lower electronic states, 2 runs (80 to 96 atoms): 68 to 172 s each on 16 vCPUs (AMD EPYC).", "RPBE single point on a slab in our DFT code, with a search for lower electronic states, 2 runs (80 to 96 atoms): 60 to 283 s each on 16 vCPUs (AMD EPYC, Intel Xeon).", "searches for saddles and their ends with a learned potential, and not DFT (96 atoms): 24 s on one shared H100.", "rev-vdW-DF2 force constants of an adsorbate by finite differences in our DFT code, 3 runs (96 atoms): 499 to 1,429 s each on 16 vCPUs (AMD EPYC, Intel Xeon)."]}